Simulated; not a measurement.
{"formula": "NH4CsF2", "space_group": "Pnma", "property": "point defect", "of": {"defect": "S on F's site", "site": ["F", "4c", 0.2593, 0.25, 0.4984]}, "method": {"name": "r²SCAN supercell at one k-point, searched from several starting structures in PBEsol, corrected for its size, and set against HSE06's band edges", "program": "VASP 6.6.1, with our DFT code for the band edges and the permittivity, and pydefect 0.10.1 for the correction", "known_error": "Twenty-four acceptors' levels were 0.26 eV from measured ones on average, and mostly too deep; formation energies were 0.5 eV off for Schottky and Frenkel pairs, nearly all in halides, and a like calculation of neutral oxygen vacancies was 0.8 eV off."}, "notes": ["The remaining notes are on the crystal's structure and ground state.", "The gap in r²SCAN is typically 20 to 30% too narrow, by our tests."], "caution": "Some of these results are doubtful; see the notes after them.", "values": {"host_band_gap_eV": 7.72, "stable_charges": [3, 1, 0, -1], "further_charges_may_be_stable": true, "transition_levels": [{"charges": "+3/+1", "above_valence_band_eV": 2.37, "below_conduction_band_eV": 5.35}, {"charges": "+1/0", "above_valence_band_eV": 3.14, "below_conduction_band_eV": 4.58}, {"charges": "0/-1", "above_valence_band_eV": 4.33, "below_conduction_band_eV": 3.39}], "formation_energy_with_fermi_level_at_valence_band_top_eV": {"+3": -5.9, "+2": -3.33, "+1": -1.16, "0": 1.98, "-1": 6.31}, "formation_energy_with_fermi_level_in_mid_gap_eV": 1.98, "growth_for_these_energies": {"chemical_potentials_from_elements_at_0_K_eV": {"S": -0.47, "F": -3.65}, "in_equilibrium_with": ["N₂ gas at 1000 K and 1 bar", "solid NH₄F from the Materials Project", "solid CsHF₂ from the Materials Project", "solid CsSH from the Materials Project"]}, "unpaired_electrons": {"+3": 0, "+1": 0, "0": 1, "-1": 0}, "capture_of_a_carrier": {"charge_before": -1, "captures": "hole", "zero_phonon_line_eV": 4.33, "relaxation_energy_eV": 1.38, "mean_phonon_energy_meV": 139, "huang_rhys_factor": null, "classical_barrier_to_nonradiative_capture_eV": 1.57, "emission_peak_if_radiative_eV": 2.95, "emission_width_at_300_K_eV": 1.04}}, "structure": {"cell": {"a": 7.189, "b": 4.139, "c": 13.622}, "sites": [["Cs", "4c", 0.1084, 0.25, 0.1444], ["N", "4c", 0.3574, 0.25, 0.8934], ["H", "4c", 0.2658, 0.25, 0.8331], ["H", "4c", 0.4895, 0.25, 0.8639], ["H", "8d", 0.1698, 0.545, 0.4361], ["F", "4c", 0.1365, 0.25, 0.7398], ["F", "4c", 0.2593, 0.25, 0.4984]], "relaxed_in": "r²SCAN", "starting_structure": "a calculated one from the Materials Project"}, "ground_state": {"method": "r²SCAN", "program": "our DFT code", "energy_above_hull_meV_per_atom": 0, "magnetic_order": "none"}, "notes_on_the_results": {"notes": ["Charges from +3 to −1 were calculated, in a supercell of 128 atoms whose images lie 11.0 Å apart. There, at one mean-value k-point, away from Γ, VASP relaxed 18 defect structures with PBEsol, and then, with r²SCAN, the best at each charge that the defect held. A relaxation stops, often at its first step in the second functional, once it is predicted to gain under 4 meV more in the first or 8 meV in the second, and that gain is counted. One that runs out of steps may have up to 50 meV left. The size correction (after Kumagai and Oba) uses a static permittivity of 6.5 to 9.2 by axis. Of two sites it is on the one that is lowest at a charge of −1, by 0.19 eV in PBEsol. Its other charges were started only there, and on another site its levels may differ.", "Aligned by the mean electrostatic potential, HSE06's valence-band top lies 0.97 eV below r²SCAN's, and its conduction-band bottom 0.28 eV above r²SCAN's, whose gap is 6.46 eV with the supercell's settings. Unless it is said below, a deep level stays put while those edges move, so its depth changes by that edge's shift.", "The level (+3/+1) takes more than one electron at once (negative U), and there the charge +2 lies 0.20 eV higher.", "At a charge of −1, it has 3 H at 1.94 to 2.05 Å, where F had 2 H at 1.62 Å, and one H atom has moved 0.8 Å towards the defect's site. At a charge of 0, with one unpaired electron and 92% of the atoms' spin on one S, it has 2 H at 2.10 Å, where F had 2 H at 1.62 Å. At a charge of +1, it has 1 F at 1.75 Å, where F had 2 H at 1.62 Å (of which 2 H are now 2.27 Å away), and lies 0.4 Å off the site, and one F atom has moved 1.3 Å towards the defect's site. At a charge of +3, it has 3 F at 1.64 to 1.92 Å, where F had 2 H at 1.62 Å (of which 2 H are now 2.88 to 3.46 Å away), and lies 2.0 Å off the site, and one F atom has moved 3.1 Å towards the defect's site.", "By these energies the crystal can't form from F₂, H₂ and N₂ at 1000 K and 1 bar (−1.09 eV for F, −0.71 eV for H and −1.03 eV for N), so the growth that needs the least of those gases is taken, whether or not it is the best.", "At a charge of −1 the defect can capture a hole from the valence-band top, which frees 4.33 eV. The atoms then move, by 5.2 amu^½ Å in mass-weighted distance, and give 1.38 eV to phonons, so the emission peaks at 2.95 eV. Of that relaxation, 0.54 eV is the correction for the cell's size, mostly for the ions' polarisation beyond it. The motion and its forces are only those within the cell. By the forces that set off that motion, the phonons' mean energy is 139 meV, and so the Huang–Rhys factor is 9.9. That makes the band 1.03 eV wide at half its height in the cold, and 1.04 eV at 300 K. The two states' parabolas cross 1.6 eV up, which is the classical barrier to capture without light. Any error in HSE06's gap passes into these energies. Stiff modes rule the phonons' mean energy, and far softer ones the atoms' motion, so that Huang–Rhys factor can't be trusted. The hole is taken from its band's edge, though by this method it first traps itself in this crystal, by 2.64 eV, which would lower the zero-phonon line by as much. In our tests in GaN, this method's emission peaks were 0.15 to 0.9 eV too low.", "With the Fermi level less than 1.97 eV above the valence-band top, or less than 1.41 eV below the conduction-band bottom, its energy is below zero, so it would form until it had pushed the Fermi level back.", "The size correction reaches 2.1 eV, so the energy at a charge of +3 is less sure. By this method, the last hole at a charge of +3 is bound hardly more deeply, if at all, than one that traps itself in the perfect crystal, which gains 2.64 eV with its self-interaction avoided. So it may belong or pass to the host, and that charge may not be stable. No charge more positive than +3 was calculated, though it may reach one, so a level may be missing, and the formation energy too high. At a charge of +3 it has moved so far that it is really an interstitial beside a vacancy. Only the nearest neighbours are listed, so longer bonds may be left out. HSE06 often makes so wide a gap too narrow, by a few tenths of an eV or, in the widest, by over 2 eV, so levels may lie further from one edge or both than is given, and one just inside the true gap may be missed. The edges' error also passes into the formation energies of charged states, and of those with a shallow or localised carrier."]}, "run_times": {"this_property": ["Our DFT code, r²SCAN single point (32 atoms, 24 k-points): 13 s on 4 vCPUs (AMD EPYC).", "Our DFT code, r²SCAN single point (32 atoms, 96 k-points): 8 s on 16 vCPUs (AMD EPYC).", "Our DFT code, HSE06 single point with band energies (32 atoms, 18 k-points, bands at 1 k-point): 39 s on 16 vCPUs (AMD EPYC).", "Our DFT code, r²SCAN single point with band energies (32 atoms, 48 k-points, bands at 4 k-points): 22 s on 4 vCPUs (AMD EPYC).", "Our DFT code, r²SCAN DFPT Γ-point phonons, permittivity and Born charges with their ground state (32 atoms, 24 k-points, further k-points of its own for the field's response): 57 s on 16 vCPUs (AMD EPYC).", "pydefect, finite-size charge corrections, 20 runs: 2 to 4 s each on 4 vCPUs, summing to 50 s.", "Its runs, timed or not, include those on the perfect crystal, and any on an element, but not those behind its hull of competing phases."]}}